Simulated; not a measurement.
{"formula": "NaNpTiO6", "space_group": "P-31c", "property": "refractive index and optical absorption", "method": {"name": "r²SCAN by independent particles, moved to HSE06's gap, without excitons, local fields, phonons or spin–orbit coupling", "program": "dft", "known_error": "In our tests on 54 crystals with direct gaps over 1.2 eV, it missed the refractive index measured below the gap by 3% on average, while Abbe numbers were about a quarter too high, and absorption near the edge was often only half the measured."}, "notes": ["The onsets share the error of HSE06's gap. In our three tests on gaps that end in an empty f level, HSE06 without spin–orbit coupling lay 0 to 1.1 eV above the measured optical gap.", "The remaining notes are on the crystal's structure and ground state.", "Where empty 5f levels set the gap, that in r²SCAN can be far narrower than a hybrid functional's, and we haven't tested it against measurement.", "With spin–orbit coupling a gap in r²SCAN is usually too narrow, so it needn't be nearer the real one than the gap without."], "caution": "Some of these results are doubtful; see the notes after them.", "structure": {"cell": {"a": 5.359, "c": 9.863}, "sites": [["Na", "2b", 0, 0, 0], ["Np", "2c", "1/3", "2/3", 0.25], ["Ti", "2d", "2/3", "1/3", 0.25], ["O", "12i", 0.0062, 0.3768, 0.6443]], "relaxed_in": "r²SCAN", "starting_structure": "a calculated one from the Alexandria database"}, "values": {"refractive_index_at_long_wavelengths": 2.16, "electronic_permittivity": 4.67, "refractive_index_at_589_nm": 2.26, "refractive_index_at_589_nm_by_polarisation": {"across c": 2.38, "along c": 2.0}, "birefringence_at_long_wavelengths": 0.325, "birefringence_at_589_nm": 0.376, "abbe_number": 15, "onset_of_direct_absorption_at_1_per_μm_eV": 3.11, "onset_above_band_gap_eV": 0.06, "onset_of_direct_absorption_at_10_per_μm_eV": 3.93, "direct_absorption_at_589_nm_per_μm": 0, "efficiency_of_an_ideal_solar_cell_0.5_μm_thick_by_direct_absorption_percent": 2.8}, "ground_state": {"method": "r²SCAN", "program": "dft", "energy_above_hull_meV_per_atom": 99, "magnetic_order": "none"}, "notes_on_the_results": {"notes": ["Every transition is moved up by 1.61 eV, which makes the least direct gap 3.05 eV, as in HSE06. That is also its band gap.", "The transition across r²SCAN's least direct gap, at Γ, is forbidden or nearly so: its Kane energy 2|p|²/m is under 0.01 eV. The first transition at that point whose mean Kane energy is 1 eV or more lies 1.90 eV higher.", "The polarisations' onsets lie close together: their spread, from where one reaches 1 per μm to where all do, is 0.05 eV.", "Up to 10 eV, the mean ε₂, smoothed by 0.1 eV, has 6 peaks, of which the lowest in energy and the most prominent are 0.54 at 3.3 eV, 5.8 at 5.1 eV, 6.1 at 6.0 eV and 5.4 at 9.0 eV.", "Sunlight (AM1.5G) offers 1.6 mA/cm² above the band gap of 3.05 eV, of which a film 500 nm thick on a mirror, with no reflection at its front, absorbs 1.1. With only the radiative loss of a perfect absorber with that gap, a film's efficiency would be 2.8%. That is as uncertain as the absorption near the edge.", "The shift exceeds the gap that it corrects, so the strength of the absorption near the edge is uncertain. With an empty 5f shell, the real absorption can begin far under HSE06's gap. UO₃'s begins about 1 eV under it (Wei et al., Chem. Sci. 16, 6744, 2025), and uranyl salts absorb from 2.5 eV (Skrodzki et al., Sci. Rep. 8, 11629, 2018), though our HSE06 gives UO₂F₂ a gap of 5.0 eV. If p, d or f levels of Np form a band edge, spin–orbit coupling mixes them, which can brighten a weak or forbidden transition, though not one that parity forbids. r²SCAN misplaces the f levels of Np, so the transitions from or to them are unreliable.", "Spin–orbit coupling, which is left out, narrows the least direct gap by 0.31 eV, and may move the onsets by as much. The Abbe number would be lower, with the edge so near to blue light. A solar cell's efficiency could be far from this one."]}, "run_times": {"this_property": ["HSE06 single point with band energies (18 atoms, 75 k-points, bands at 5 k-points): 2.8 min on 16 vCPUs (Intel Xeon).", "r²SCAN single point with independent-particle optics, 2 runs (18 atoms, 75 k-points): 27 s (1 k-point for the optics, 58 empty bands) and 4.2 min (88 empty bands, k·p interpolation between the k-points) on 4 vCPUs (Intel Xeon).", "Together these used 63 vCPU-minutes."]}}